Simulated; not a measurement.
{"material": "amorphous SiO₂/largely crystalline HfO₂ with an oxide layer of 75% Ca and 25% Sn", "family": "dipole layers between amorphous silica and largely crystalline hafnia", "design": {"dopant": "Sn", "codopant": "Ca", "share": 75}, "added_cations_1e14_per_cm2": {"Ca": 5.44, "Sn": 1.81}, "method": "Learned potentials made this structure. NEP89 quenched the two films, and PET-MAD relaxed them, and then, with every mass set to 25 u, melted the middle of the stack at 5000 K, held it at 3200 K for 4.5 ps, cooled it to 1400 K in 9 ps and then to 100 K, and relaxed it. r²SCAN at 500 eV (PAW, Γ point, dipole correction) then relaxed it for up to 12 steps, towards 0.12 eV/Å. Atoms tagged 0 stayed where the potentials put them, and those tagged 2 moved as one body. The undoped stacks' and crystalline oxides' values were calculated beforehand in the DFT code, with the same PAW files. A threshold shift is the vacuum step of a blank, which is the same stack with a layer of HfO₂, less this stack's.", "check_against_measurements": "This method missed its check: for six elements, differences between mean shifts were 0.32 V off, where 0.25 was allowed and predicting no change gives 0.44. That supports a large change's direction, and not its size. The other quantities are unchecked. No measured shift was compared for Ca. No measured shift was compared for Sn.", "limits": "There is no silicon channel, gate metal or fixed charge, and the layer was put at the interface by hand. The potentials have no explicit long-range electrostatics. PET-MAD's energies favour large dipoles more than r²SCAN's do, so it probably exaggerates differences between layers. The slab's free faces can set its gap. The melt's height is fixed by an assumed volume for each oxide, which the added thickness mostly repeats.", "note": "This is one small glass. Its step scatters from glass to glass by 0.6 to 1.2 V, depending on the layer, so only the mean of many is a prediction. A state's shares are as the DFT code divides it among the atoms, and another division would give other shares.", "zero_of_the_shifts": "The blank only adds HfO₂ to HfO₂, which should shift nothing, yet its vacuum step lies 0.26 ± 0.05 V from that of the stack with no layer, for an unknown cause. So the zero of these shifts is unsure by about that much, and those from the blank were mostly more negative than the measured ones.", "threshold_shift_of_all_cells_V": {"mean": -0.666, "standard_error": 0.08, "cells": 123, "mean_from_the_stack_with_no_layer": -0.394}, "r2SCAN": {"vacuum_step_hafnia_less_silica_eV": -0.289, "slab_gap_eV": 3.485, "highest_filled_state_shares": {"O": 0.94, "Si": 0.0, "Hf": 0.03, "Ca": 0.03, "Sn": 0.01}, "lowest_empty_state_shares": {"O": 0.6, "Si": 0.04, "Hf": 0.07, "Ca": 0.04, "Sn": 0.24}, "threshold_shift_V": -1.26, "largest_force_left_eV_per_angstrom": 0.048, "dopants": {"Ca": {"effective_coordination_number": 4.98, "oxygen_bond_angstrom": 2.315, "share_of_its_oxygens_on_Si": 0.38, "share_of_its_oxygens_on_Hf": 0.58}, "Sn": {"effective_coordination_number": 4.95, "oxygen_bond_angstrom": 2.044, "share_of_its_oxygens_on_Si": 0.36, "share_of_its_oxygens_on_Hf": 0.55}}, "Si_O_Si_bridges": 45, "oxygens_on_one_Si": 6, "O_O_bonds": 0}, "structure_from_the_learned_potentials": {"cell_angstrom": [10.5, 10.5, 29.0], "elements": "O O Si O O O O O O O Si O O O Si Si O O Si Si O O Si Si O O Si O Si Si O Si Si Si Si Si O Si Si O Si O Si O O O O O Si O O O O O O Si O O O O O O O Si O O Si O O O O O Hf O O Hf O O O O O Hf Hf Hf O Hf O O O O Hf O O O Hf O O Hf Hf O O O O O O O Hf O O O Hf Hf Hf O O O O O O O O Hf O O O Hf Hf Hf O Hf O Hf O O Hf O O O O Hf Hf Hf O O Ca O Ca Ca Ca O Ca Ca O O O O O O Sn O O Sn", "tags": "010111010010110100001001011111000111000000000101000011110111110111111000211212212211112222212211112211211212211121122121221121121222211211221221111111111111111111", "positions_angstrom": [[8.918, 8.432, 8.44], [3.203, 0.143, 12.287], [9.775, 1.052, 7.206], [7.931, 10.31, 10.142], [9.389, 8.621, 11.379], [5.544, 0.605, 11.125], [4.837, 8.443, 8.038], [10.079, 5.863, 13.82], [6.283, 1.078, 8.654], [0.777, 1.049, 6.619], [6.37, 7.952, 11.91], [5.702, 6.305, 5.609], [0.76, 0.492, 11.178], [4.905, 6.47, 10.002], [7.134, 6.383, 6.482], [1.606, 0.159, 12.498], [3.78, 4.45, 5.354], [2.109, 9.531, 5.494], [1.842, 8.138, 6.335], [5.511, 2.351, 8.008], [9.161, 0.21, 13.188], [2.535, 3.349, 7.308], [4.111, 5.93, 6.005], [8.251, 3.758, 10.534], [6.579, 3.515, 7.785], [1.068, 9.401, 13.33], [0.295, 1.61, 10.06], [7.735, 3.343, 14.786], [8.911, 9.115, 12.904], [8.436, 8.778, 9.997], [4.159, 5.885, 7.629], [8.142, 3.76, 7.507], [2.794, 3.078, 8.877], [1.579, 2.89, 13.652], [2.584, 4.441, 11.426], [10.29, 4.889, 12.61], [8.94, 2.442, 6.907], [2.239, 0.499, 6.192], [9.228, 8.556, 6.849], [8.087, 7.658, 6.08], [5.133, 6.892, 8.472], [8.111, 5.044, 6.482], [3.501, 2.99, 6.044], [4.367, 2.756, 9.077], [4.866, 2.257, 6.534], [9.9, 2.726, 10.773], [2.849, 6.98, 5.686], [6.668, 4.516, 10.653], [3.508, 9.333, 8.367], [3.264, 0.193, 7.473], [6.653, 6.576, 8.024], [2.259, 8.384, 7.904], [7.121, 7.925, 10.447], [1.257, 5.296, 11.917], [2.413, 3.041, 12.263], [4.317, 10.062, 11.286], [0.204, 7.961, 6.392], [2.502, 4.363, 9.826], [7.487, 2.269, 10.87], [6.092, 6.432, 12.347], [4.948, 8.71, 11.867], [1.317, 1.271, 13.743], [8.663, 4.085, 9.018], [6.817, 0.954, 10.183], [3.538, 9.759, 9.904], [8.92, 4.69, 11.743], [5.493, 5.471, 11.165], [1.742, 1.989, 9.402], [0.025, 3.409, 13.382], [9.102, 10.183, 6.597], [2.8, 1.732, 5.261], [9.939, 0.973, 8.826], [10.382, 7.921, 23.312], [5.168, 10.279, 20.045], [10.43, 4.914, 18.145], [6.881, 2.673, 23.315], [1.602, 5.012, 20.08], [1.634, 3.966, 23.686], [3.381, 1.198, 21.925], [3.575, 7.734, 17.726], [10.38, 9.172, 21.729], [3.382, 2.672, 23.312], [3.398, 9.082, 16.179], [10.323, 8.824, 19.672], [10.416, 2.207, 17.864], [8.635, 6.276, 18.44], [8.632, 1.527, 23.739], [3.381, 6.449, 21.927], [6.883, 6.448, 21.926], [8.63, 9.216, 23.687], [8.632, 5.336, 22.214], [8.614, 10.328, 20.066], [10.382, 6.45, 21.923], [1.63, 1.525, 23.737], [1.432, 0.793, 18.233], [8.714, 4.994, 20.079], [3.272, 10.388, 18.039], [10.438, 3.565, 19.573], [3.382, 7.922, 23.314], [5.131, 1.526, 23.738], [5.036, 2.634, 19.345], [1.587, 10.352, 20.049], [10.381, 1.199, 21.926], [9.42, 8.57, 14.406], [5.142, 9.87, 15.977], [5.132, 6.776, 23.739], [5.179, 6.302, 18.334], [6.881, 9.171, 21.73], [10.381, 3.923, 21.732], [10.291, 10.156, 18.185], [6.887, 8.964, 19.604], [8.687, 1.034, 18.157], [6.883, 7.921, 23.314], [1.739, 7.837, 19.665], [6.852, 5.0, 18.357], [5.127, 3.966, 23.687], [8.628, 3.968, 23.689], [1.407, 6.17, 16.288], [6.882, 1.199, 21.927], [1.547, 10.269, 16.138], [8.634, 6.775, 23.739], [5.131, 0.085, 22.214], [8.553, 7.769, 19.931], [1.903, 2.504, 19.33], [3.381, 3.922, 21.729], [3.424, 3.818, 19.663], [6.873, 3.506, 19.644], [1.63, 0.086, 22.211], [5.094, 5.115, 20.102], [5.131, 5.336, 22.214], [5.131, 9.216, 23.687], [8.63, 0.087, 22.214], [6.881, 3.921, 21.731], [8.504, 5.638, 16.485], [3.476, 9.011, 19.604], [1.63, 9.216, 23.685], [7.153, 2.534, 17.619], [3.361, 5.122, 18.109], [3.382, 9.17, 21.729], [10.382, 2.672, 23.315], [1.527, 6.296, 18.264], [1.631, 5.336, 22.214], [1.63, 6.776, 23.739], [8.642, 2.464, 19.726], [3.39, 5.486, 15.489], [7.309, 8.735, 12.991], [5.314, 0.929, 17.828], [10.355, 4.555, 15.782], [0.993, 7.395, 14.376], [3.191, 7.716, 14.849], [8.452, 2.303, 13.098], [7.249, 9.039, 16.003], [10.276, 7.454, 18.124], [6.904, 7.535, 17.94], [8.918, 0.471, 16.054], [5.113, 7.774, 19.774], [4.098, 4.89, 11.834], [5.425, 5.42, 16.323], [10.416, 10.365, 14.932], [2.106, 3.619, 14.943], [7.135, 10.188, 17.985], [7.053, 4.27, 16.319]]}, "structure_after_r2SCAN": {"cell_angstrom": [10.5, 10.5, 29.0], "elements": "O O Si O O O O O O O Si O O O Si Si O O Si Si O O Si Si O O Si O Si Si O Si Si Si Si Si O Si Si O Si O Si O O O O O Si O O O O O O Si O O O O O O O Si O O Si O O O O O Hf O O Hf O O O O O Hf Hf Hf O Hf O O O O Hf O O O Hf O O Hf Hf O O O O O O O Hf O O O Hf Hf Hf O O O O O O O O Hf O O O Hf Hf Hf O Hf O Hf O O Hf O O O O Hf Hf Hf O O Ca O Ca Ca Ca O Ca Ca O O O O O O Sn O O Sn", "tags": "010111010010110100001001011111000111000000000101000011110111110111111000211212212211112222212211112211211212211121122121221121121222211211221221111111111111111111", "positions_angstrom": [[8.918, 8.432, 8.44], [3.296, 0.198, 12.26], [9.775, 1.052, 7.206], [7.98, 10.296, 10.17], [9.424, 8.43, 11.276], [5.63, 0.627, 11.125], [4.837, 8.443, 8.038], [9.967, 5.82, 13.667], [6.283, 1.078, 8.654], [0.777, 1.049, 6.619], [6.394, 7.94, 11.912], [5.702, 6.305, 5.609], [0.961, 0.125, 10.916], [4.808, 6.554, 10.003], [7.134, 6.383, 6.482], [1.693, 0.001, 12.334], [3.78, 4.45, 5.354], [2.109, 9.531, 5.494], [1.842, 8.138, 6.335], [5.511, 2.351, 8.008], [9.324, -0.01, 13.012], [2.535, 3.349, 7.308], [4.111, 5.93, 6.005], [7.929, 3.908, 10.448], [6.579, 3.515, 7.785], [1.258, 9.222, 13.173], [0.427, 1.434, 10.056], [7.46, 3.06, 14.302], [9.028, 8.919, 12.819], [8.438, 8.744, 9.981], [4.159, 5.885, 7.629], [8.142, 3.76, 7.507], [2.794, 3.078, 8.877], [1.602, 2.754, 13.463], [2.489, 4.439, 11.351], [10.203, 4.799, 12.515], [8.94, 2.442, 6.907], [2.239, 0.499, 6.192], [9.228, 8.556, 6.849], [8.087, 7.658, 6.08], [5.133, 6.892, 8.472], [8.111, 5.044, 6.482], [3.501, 2.99, 6.044], [4.367, 2.756, 9.077], [4.866, 2.257, 6.534], [10.207, 2.442, 11.005], [2.849, 6.98, 5.686], [6.434, 4.564, 10.559], [3.508, 9.333, 8.367], [3.264, 0.193, 7.473], [6.653, 6.576, 8.024], [2.259, 8.384, 7.904], [7.086, 7.933, 10.419], [1.164, 5.266, 11.832], [2.399, 2.991, 12.072], [4.401, 10.089, 11.278], [0.204, 7.961, 6.392], [2.481, 4.399, 9.751], [7.531, 2.323, 10.719], [6.051, 6.422, 12.325], [5.012, 8.751, 11.91], [1.254, 1.155, 13.486], [8.663, 4.085, 9.018], [6.872, 0.947, 10.15], [3.625, 9.753, 9.9], [8.853, 4.544, 11.62], [5.317, 5.553, 11.176], [1.824, 1.915, 9.353], [0.066, 3.393, 13.364], [9.102, 10.183, 6.597], [2.8, 1.732, 5.261], [9.939, 0.973, 8.826], [10.604, 7.572, 22.989], [5.387, 9.96, 19.719], [10.674, 4.627, 17.838], [7.103, 2.324, 22.991], [1.828, 4.706, 19.762], [1.856, 3.618, 23.363], [3.604, 0.849, 21.602], [3.801, 7.45, 17.391], [10.602, 8.824, 21.405], [3.604, 2.323, 22.989], [3.595, 8.816, 15.861], [10.519, 8.515, 19.34], [10.623, 1.908, 17.591], [8.84, 5.955, 18.12], [8.854, 1.178, 23.416], [3.604, 6.1, 21.604], [7.105, 6.099, 21.603], [8.852, 8.867, 23.363], [8.854, 4.987, 21.89], [8.846, 9.994, 19.743], [10.604, 6.102, 21.6], [1.852, 1.176, 23.414], [1.654, 0.495, 17.949], [8.934, 4.67, 19.745], [3.491, 10.09, 17.731], [10.649, 3.26, 19.26], [3.604, 7.573, 22.99], [5.353, 1.177, 23.415], [5.241, 2.335, 19.007], [1.794, 10.034, 19.732], [10.603, 0.85, 21.603], [9.607, 8.37, 14.273], [5.329, 9.589, 15.654], [5.354, 6.427, 23.415], [5.392, 5.993, 18.008], [7.103, 8.822, 21.407], [10.603, 3.574, 21.409], [10.504, 9.85, 17.84], [7.097, 8.642, 19.281], [8.891, 0.736, 17.88], [7.105, 7.572, 22.99], [1.958, 7.54, 19.328], [7.047, 4.7, 18.042], [5.349, 3.618, 23.364], [8.85, 3.619, 23.365], [1.633, 5.968, 15.969], [7.104, 0.85, 21.603], [1.78, 10.074, 15.855], [8.856, 6.426, 23.416], [5.354, -0.263, 21.89], [8.758, 7.44, 19.608], [2.128, 2.207, 19.01], [3.603, 3.573, 21.405], [3.637, 3.517, 19.341], [7.07, 3.206, 19.321], [1.852, -0.263, 21.888], [5.305, 4.796, 19.779], [5.353, 4.987, 21.891], [5.353, 8.867, 23.364], [8.852, -0.262, 21.89], [7.103, 3.572, 21.407], [8.68, 5.232, 16.184], [3.708, 8.704, 19.281], [1.852, 8.868, 23.361], [7.36, 2.249, 17.292], [3.569, 4.826, 17.775], [3.604, 8.822, 21.406], [10.604, 2.323, 22.991], [1.76, 6.017, 17.962], [1.853, 4.988, 21.891], [1.852, 6.427, 23.415], [8.836, 2.155, 19.425], [3.616, 5.257, 15.165], [7.418, 8.587, 12.99], [5.514, 0.647, 17.498], [10.613, 4.385, 15.581], [1.194, 7.144, 14.024], [3.382, 7.471, 14.504], [8.676, 2.082, 12.836], [7.412, 8.744, 15.726], [10.477, 7.145, 17.804], [7.126, 7.238, 17.609], [9.076, 0.314, 15.784], [5.331, 7.456, 19.451], [3.944, 4.992, 11.852], [5.624, 5.171, 16.014], [10.594, 10.157, 14.767], [2.255, 3.388, 14.742], [7.332, 9.9, 17.683], [7.196, 3.937, 15.976]]}, "run_times": ["melt and quench of 2 cells with the learned potential PET-MAD, 64 runs (162 atoms): 1,901 to 6,134 s each on 4 vCPUs (AMD EPYC, Intel Xeon).", "r²SCAN relaxation, 128 runs (162 atoms): 123 to 1,045 s each on 16 vCPUs (AMD EPYC, Intel Xeon).", "HSE06 single point, 4 runs (162 atoms): 644 to 1,051 s each on 16 vCPUs (Intel Xeon)."]}